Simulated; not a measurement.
{"formula": "Ag3SbS4", "space_group": "Pmn2_1", "property": "Seebeck coefficient against doping and temperature", "of": {"carriers": "holes"}, "method": {"name": "Boltzmann equation at a constant relaxation time, on HSE06's bands with spin–orbit coupling, as our own script fitted them to its levels and r²SCAN's", "program": "The DFT code and BoltzTraP2 26.3.1", "known_error": "In our tests on 16 doped crystals with gaps under 1 eV in r²SCAN, it missed 66 measured coefficients by 20 μV/K in the median, and nine in ten by under 70. Our checks add no k-points between the lines that a note describes, so a value can occasionally be off by several times what they show, above all where many bands cross near an edge, as in a supercell."}, "notes": ["Each mass is that of one parabolic band with as many holes and the same conductivity or Seebeck coefficient.", "The values without an axis are for grains of all orientations side by side.", "While one sign of carrier conducts, the coefficient depends on how the relaxation time changes with energy, and not on its length. The second set of values has scattering in proportion to the density of states, which in doped crystals missed measurements by more, nearly always falling short, and sometimes had the wrong sign.", "Doping only moves the Fermi level in the static crystal's bands, which is crude at 10²¹ per cm³. Phonon drag and polarons are left out, and whether the crystal can be so doped or so heated isn't calculated.", "The remaining notes are on the crystal's structure and ground state.", "r²SCAN puts Cu's and Ag's filled d levels too high, so such a compound's gap is typically 0.6 to 1.1 eV too narrow, and can close."], "caution": "Some of these results are doubtful; see the notes after them.", "values": {"net_doping_per_cm3": [1e+18, 1e+19, 1e+20, 1e+21], "seebeck_coefficient_microvolt_per_K": {"300 K": [495, 302, 148, 72], "600 K": [647, 450, 268, 127], "900 K": [720, 530, 337, 166]}, "seebeck_coefficient_with_scattering_by_density_of_states_microvolt_per_K": {"300 K": [417, 224, 62, 32], "600 K": [533, 337, 155, 52], "900 K": [474, 414, 225, 80]}, "seebeck_coefficient_by_axis_microvolt_per_K": {"a": {"300 K": [473, 279, 124, 70], "600 K": [620, 424, 245, 123], "900 K": [703, 511, 320, 157]}, "b": {"300 K": [527, 332, 168, 66], "600 K": [661, 463, 275, 125], "900 K": [724, 536, 342, 170]}, "c": {"300 K": [537, 344, 185, 78], "600 K": [686, 489, 300, 134], "900 K": [743, 553, 357, 173]}}, "conductivity_over_relaxation_time_1e18_per_ohm_m_s": {"300 K": [0.03, 0.29, 2.4, 19], "600 K": [0.022, 0.22, 2.1, 18], "900 K": [0.019, 0.18, 1.8, 16]}, "conductivity_over_relaxation_time_by_axis_1e18_per_ohm_m_s": {"a": {"300 K": [0.056, 0.54, 3.9, 23], "600 K": [0.034, 0.33, 3.0, 22], "900 K": [0.026, 0.25, 2.4, 20]}, "b": {"300 K": [0.017, 0.17, 1.6, 14], "600 K": [0.015, 0.15, 1.5, 13], "900 K": [0.013, 0.13, 1.3, 11]}, "c": {"300 K": [0.017, 0.17, 1.7, 20], "600 K": [0.018, 0.18, 1.8, 18], "900 K": [0.017, 0.17, 1.7, 16]}}, "undoped_seebeck_coefficient_microvolt_per_K": {"600 K": -726, "900 K": -491}, "undoped_seebeck_coefficient_with_scattering_by_density_of_states_microvolt_per_K": {"600 K": -1004, "900 K": -665}, "undoped_seebeck_coefficient_by_axis_microvolt_per_K": {"a": {"600 K": -579, "900 K": -422}, "b": {"600 K": -825, "900 K": -552}, "c": {"600 K": -790, "900 K": -507}}, "undoped_conductivity_over_relaxation_time_1e18_per_ohm_m_s": {"600 K": 3.6e-05, "900 K": 0.0034}, "undoped_conductivity_over_relaxation_time_by_axis_1e18_per_ohm_m_s": {"a": {"600 K": 3.9e-05, "900 K": 0.0036}, "b": {"600 K": 3.4e-05, "900 K": 0.0032}, "c": {"600 K": 3.6e-05, "900 K": 0.0034}}, "undoped_carriers_of_each_sign_per_cm3": {"600 K": 240000000000000.0, "900 K": 2.6e+16}, "fermi_level_below_the_valence_band_top_eV": {"300 K": [-0.08, -0.02, 0.06, 0.2], "600 K": [-0.24, -0.12, 0.0, 0.18], "900 K": [-0.44, -0.26, -0.07, 0.14]}, "conductivity_mass_in_electron_masses": {"300 K": [0.94, 0.97, 1.2, 1.5], "600 K": [1.3, 1.3, 1.4, 1.6], "900 K": [1.5, 1.5, 1.6, 1.8]}, "seebeck_mass_in_electron_masses": {"300 K": [1.0, 1.0, 1.3, 2.5], "600 K": [1.6, 1.7, 1.8, 2.4], "900 K": [2.0, 2.1, 2.1, 2.4]}, "highest_power_factor_over_relaxation_time_1e10_W_per_m_K2_s": {"300 K": 10, "600 K": 29, "900 K": 44}, "doping_at_that_power_factor_per_cm3": {"300 K": 7e+20, "600 K": 1e+21, "900 K": 1e+21}, "seebeck_coefficient_at_that_power_factor_microvolt_per_K": {"300 K": 84, "600 K": 127, "900 K": 166}, "with_a_coefficient_of_at_least_100_microvolt_per_K": {"highest_power_factor_over_relaxation_time_1e10_W_per_m_K2_s": {"300 K": 9.3}, "doping_at_that_power_factor_per_cm3": {"300 K": 5e+20}, "seebeck_coefficient_at_that_power_factor_microvolt_per_K": {"300 K": 100}}, "gap_of_these_bands_eV": 1.2}, "structure": {"cell": {"a": 8.063, "b": 7.106, "c": 6.762}, "sites": [["Ag", "2a", 0, 0.1532, 0], ["Ag", "4b", 0.2424, 0.3209, 0.4792], ["Sb", "2a", 0, 0.8233, 0.4928], ["S", "2a", 0, 0.1339, 0.6206], ["S", "2a", 0, 0.8206, 0.1428], ["S", "4b", 0.2404, 0.6618, 0.6065]], "relaxed_in": "r²SCAN", "starting_structure": "a calculated one from the Open Quantum Materials Database"}, "ground_state": {"method": "r²SCAN", "program": "dft", "energy_above_hull_meV_per_atom": 9, "magnetic_order": "none"}, "notes_on_the_results": {"notes": ["The bands are r²SCAN's, corrected by a fit to HSE06's own levels at 36 k-points. Near the edges the fit misses a point that is left out of it by about 6 meV, on average.", "The bands have a gap of 1.20 eV, against a gap of 0.51 eV in r²SCAN with spin–orbit coupling.", "Within 0.3 eV of their top, the valence bands have maxima at Γ (one valley), at Γ (one valley, 0.10 eV lower) and at the zone-boundary point k = (0, 0.5, 0) (one valley, in one spin–orbit branch, 0.14 eV lower). Here k is in the reciprocal axes of the conventional cell. Valleys with a barrier of under 15 meV between them count as one. Where the coupling parts the spins, a valley that is named for a point may lie beside it. Where two bands cross, the interpolation can make the crossing look like a valley.", "The sums count the calculated bands' states within 1.2 eV of the band edges, with BoltzTraP2's limit on the Fermi function's argument (fd._FD_XMAX) set to 60. For the second set, our script finds the mean squared velocity at each energy in bins of 0.005 meV, on up to eight randomly shifted k-meshes.", "BoltzTraP2 interpolated the bands from 348 k-points that symmetry leaves distinct, and misses further points near the edges by about 2 meV. The crystal's lattice planes lie up to 8.1 Å apart, so each k-point near a band edge was put on a line of 12 across the zone, at right angles to those planes. As a check, the sums were repeated with lines of half as many, and with a Fourier series that is smoother from one line to the next, each time with other random shifts. That changes the given tables of Seebeck coefficients and conductivities by 3% or less, with a coefficient's size taken as at least 86 μV/K and at most 500.", "At 900 K and light doping, the undoped crystal's own electrons and holes shrink the second set's values. Those values then hang on the gap.", "The undoped values hang on the gap, and the coefficient above all on the assumption that electrons and holes have the same relaxation time. At 600 and 900 K they hold only for a perfect crystal, since a real one's defects can outnumber so few carriers. At 300 K so few carriers cross the gap that they aren't given.", "The highest power factor is sought among the dopings of 10¹⁷ to 10²¹ per cm³ that give the coefficient the carriers' own sign, and leave the Fermi level within 0.5 eV of the gap. At 600 and 900 K it is still rising at one of those limits. At 300 K its coefficient is under 100 μV/K in size, so the carriers' own conduction of heat would leave a poor thermoelectric."]}, "run_times": {"this_property": ["r²SCAN+SOC single point with band energies, 10 runs (16 atoms, 48 k-points): from 33 s (bands at 4 k-points) to 3.0 min (bands at 63 k-points) on 16 vCPUs, summing to 14 min.", "Gaussian-process model of a hybrid's correction to the bands, 3 runs: 1 to 2 s each on 4 vCPUs (AMD EPYC), summing to 5 s.", "HSE06+SOC single point with band energies, 2 runs (16 atoms, 12 k-points, bands at 9 k-points, light settings): 3.5 to 6.8 min each on 32 vCPUs.", "r²SCAN+SOC single point with band energies (16 atoms, 48 k-points, bands at 5 k-points): 25 s on 16 vCPUs (AMD EPYC).", "HSE06+SOC single point with band energies, 2 runs (16 atoms, 12 k-points, bands at 6 k-points, light settings): 1.7 to 1.8 min each on 32 vCPUs (AMD EPYC).", "BoltzTraP2, band interpolation and Boltzmann transport, 3 runs (16 atoms, 20 bands): from 20 s to 31 s (both of those: 348 irreducible k-points) on 4 vCPUs (Intel Xeon), summing to 78 s.", "BoltzTraP2, band interpolation and search for valleys (16 atoms, 20 bands, 101 irreducible k-points): 7 s on 4 vCPUs (Intel Xeon).", "Together these used 11 vCPU-hours."]}}